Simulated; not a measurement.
{"formula": "C24H8O6", "space_group": "P2_1/c", "property": "spin–orbit splittings at the band edges", "method": {"name": "r²SCAN with spin–orbit coupling", "program": "dft", "known_error": "In our tests on 11 semiconductors with no atom heavier than tellurium, r²SCAN's split-off energies were typically 5% under the measured ones (in Carrier and Wei, arXiv:cond-mat/0403409), while its gaps are usually too narrow, and its spin splittings have had only one test against measurement (Sakano et al., arXiv:1205.3005)."}, "notes": ["The bands, and so the gap, were made self-consistent with spin–orbit coupling, with no atom moved.", "The crystal has an inversion, which with time reversal keeps every level twofold, so no band's spins are split."], "caution": "The crystal's structure or ground state is in some doubt; see the notes after the results.", "structure": {"cell": {"a": 3.656, "b": 18.827, "c": 10.668, "beta": 94.98}, "sites": [["C", "4e", -0.0074, 0.1949, 0.0671], ["C", "4e", 0.0673, 0.5749, 0.5154], ["C", "4e", 0.1317, 0.6476, 0.5271], ["C", "4e", 0.1281, 0.0483, 0.0961], ["C", "4e", 0.1982, 0.5254, 0.6144], ["C", "4e", 0.1858, 0.17, 0.1756], ["C", "4e", 0.2566, 0.0969, 0.192], ["C", "4e", 0.3216, 0.2205, 0.2717], ["C", "4e", 0.3883, 0.6225, 0.1038], ["C", "4e", 0.3891, 0.5482, 0.7263], ["C", "4e", 0.4788, 0.0001, 0.6815], ["C", "4e", 0.4584, 0.072, 0.302], ["H", "4e", 0.0592, 0.7513, 0.4436], ["H", "4e", 0.285, 0.6687, 0.6098], ["H", "4e", 0.3217, 0.019, 0.5973], ["H", "4e", 0.4424, 0.604, 0.7433], ["O", "4e", 0.1861, 0.6087, 0.0118], ["O", "4e", 0.2742, 0.2161, 0.767], ["O", "4e", 0.4745, 0.6939, 0.1234]], "relaxed_in": "r²SCAN+rVV10", "starting_structure": "a measured one from the Crystallography Open Database"}, "values": {"r²SCAN_gap_without_the_coupling_eV": 1.19, "r²SCAN_gap_with_the_coupling_eV": 1.19, "valence_top_at": "Γ", "conduction_bottom_at": "Γ", "valence_spin_splitting_meV": 0, "valence_spin_splitting_coefficient_α_eV_Å": 0, "conduction_spin_splitting_meV": 0, "conduction_spin_splitting_coefficient_α_eV_Å": 0}, "ground_state": {"method": "r²SCAN+rVV10", "program": "dft", "energy_above_hull_meV_per_atom": 198, "magnetic_order": "none"}, "notes_on_the_results": {"notes": ["Without the coupling, neither edge is a threefold level that lies clear of the other bands, so no split-off energy is given.", "The remaining notes are on the crystal's structure and ground state.", "In our tests on crystals of molecules, so narrow a gap in r²SCAN+rVV10 was typically 25 to 40% narrower than HSE06's, which may itself be too narrow."]}, "run_times": {"this_property": ["r²SCAN single point, 2 runs (76 atoms): 10 s (14 k-points) and 34 s (54 k-points) on 16 vCPUs (Intel Xeon).", "r²SCAN single point with band energies, 2 runs (76 atoms, 14 k-points): 11 s (bands at 5 k-points) and 23 s (bands at 34 k-points) on 16 vCPUs (Intel Xeon).", "r²SCAN+SOC single point with band energies (76 atoms, 14 k-points, with a search for the band edges over many further k-points): 70 s on 16 vCPUs (Intel Xeon).", "Together these used 39 vCPU-minutes."]}}